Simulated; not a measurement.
{"formula": "GdAu2", "space_group": "I4/mmm", "property": "magnetic moments under pressure", "method": {"name": "r²SCAN, from cells of slightly less and more volume with the shape and atoms relaxed, at 0 K", "program": "dft", "known_error": "In our tests of r²SCAN on three strongly magnetic metals, the net moment's fall with pressure was within 12% of the measured one in two of them, but three times too small in YFe₂, and in 29 crystals whose d ln m/d ln V was 1 or more, another meta-GGA found no magnetic order in half, and typically differed by a factor of two in the rest."}, "notes": ["The values leave out spin–orbit coupling.", "The remaining notes are on the crystal's structure and ground state.", "r²SCAN can choose the wrong magnetic order in a metal."], "caution": "The crystal's structure or ground state is in some doubt; see the notes after the results.", "structure": {"cell": {"a": 3.763, "c": 9.075}, "sites": [["Gd", "2a", 0, 0, 0], ["Au", "4e", 0, 0, 0.3343]], "relaxed_in": "r²SCAN", "starting_structure": "a calculated one from the Materials Project"}, "values": {"log_moment_slope_with_log_volume": 0.02, "hydrostatic_bulk_modulus_GPa": 99.9}, "ground_state": {"method": "r²SCAN", "program": "dft", "energy_above_hull_meV_per_atom": 0, "magnetic_order": "antiferromagnetic"}, "notes_on_the_results": {"notes": ["With 2% less and more volume (steps of 0.02 in ln V), and the shape and atoms relaxed, in the same magnetic order, the pressure changes by +2.10 and −1.90 GPa, which is a bulk modulus of 99.9 GPa. Each 1% of volume changes a by 0.41% and c by 0.18%.", "The integral of the spin density's size, which is 2.45 μB per atom, changes by −0.04% when squeezed and by +0.04% when stretched, so d ln m/d ln V is 0.02.", "The remaining notes are on the crystal's structure and ground state.", "Learned potentials relaxed some other structures of this formula and put them higher, and DFT didn't calculate them, so one may still be lower."]}, "run_times": {"this_property": ["r²SCAN relaxation in a fixed cell, 8 runs (6 atoms, 672 k-points, spin-polarised): from 11 s to 20 s (both of those: 3 steps) on 16 vCPUs (AMD EPYC), summing to 1.9 min."]}}